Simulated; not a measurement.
{"formula": "Na8Sn4O11", "space_group": "P1", "property": "Bader charges", "method": {"name": "r²SCAN, with Bader's analysis of the density", "program": "our DFT code", "known_error": "In our tests on over 100 crystals, our DFT code's and VASP's mean charges of an element differed by 0.01 e in the median, and by about 0.3 e at most, in perchlorates, where our DFT code's match a calculation with all the electrons."}, "notes": ["Sites are numbered by element in the order of the structure's list, and are given only where an element's atoms differ by 0.05 e or more.", "A Bader charge is not an oxidation state: in a salt it's usually smaller, and in an alloy it also counts how the atoms share the space.", "Our own script averages the atoms' charges, and gives any maximum of the density on a bond between two like atoms of a non-metal or metalloid to those atoms.", "The values leave out spin–orbit coupling.", "The remaining notes are on the crystal's structure and ground state.", "The gap of an oxide of Zn, Cd, In or tetravalent Sn in r²SCAN is often half the real one."], "structure": {"cell": {"a": 5.508, "b": 5.779, "c": 9.652, "alpha": 106.75, "beta": 90.25, "gamma": 99.29}, "sites": [["Na", "1a", 0, 0, 0], ["Na", "1a", 0.0059, 0.0171, 0.3182], ["Na", "1a", 0.2583, 0.496, 0.2487], ["Na", "1a", 0.4916, 0.0051, 0.1729], ["Na", "1a", 0.5106, 0.0012, 0.8315], ["Na", "1a", 0.5272, 0.0142, 0.5033], ["Na", "1a", 0.7488, 0.4992, 0.7521], ["Na", "1a", 0.9852, 0.004, 0.681], ["Sn", "1a", 0.2447, 0.4941, 0.5858], ["Sn", "1a", 0.2524, 0.5033, 0.9191], ["Sn", "1a", 0.7514, 0.5026, 0.0867], ["Sn", "1a", 0.771, 0.514, 0.4242], ["O", "1a", 0.1054, 0.7169, 0.1061], ["O", "1a", 0.1504, 0.7131, 0.7901], ["O", "1a", 0.3464, 0.2894, 0.7159], ["O", "1a", 0.3993, 0.29, 0.0303], ["O", "1a", 0.4123, 0.2953, 0.4007], ["O", "1a", 0.5927, 0.7204, 0.6082], ["O", "1a", 0.604, 0.7136, 0.973], ["O", "1a", 0.6549, 0.7175, 0.2867], ["O", "1a", 0.851, 0.291, 0.2133], ["O", "1a", 0.8999, 0.2908, 0.9013], ["O", "1a", 0.9013, 0.2643, 0.5349]], "relaxed_in": "r²SCAN", "starting_structure": "a calculated one from the Open Quantum Materials Database"}, "values": {"mean_charges_e": {"Na": 0.86, "Sn": 2.14, "O": -1.4}, "charges_of_unlike_sites_e": {"Sn1": 1.99, "Sn2": 2.46, "Sn3": 2.47, "Sn4": 1.62}, "mean_basin_volumes_Å3": {"Na": 8.1, "Sn": 13.7, "O": 15.5}}, "ground_state": {"method": "r²SCAN", "program": "our DFT code", "energy_above_hull_meV_per_atom": 53, "magnetic_order": "none"}, "run_times": {"this_property": ["Our DFT code, r²SCAN single point with Bader charges (23 atoms, 144 k-points): 60 s on 16 vCPUs (Intel Xeon)."]}}